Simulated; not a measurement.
{"formula": "CaAu2O4", "space_group": "I4_1/a", "property": "Seebeck coefficient against doping and temperature", "of": {"carriers": "electrons"}, "method": {"name": "Boltzmann equation at a constant relaxation time, on HSE06's bands with spin–orbit coupling, as our own script fitted them to its levels and r²SCAN's", "program": "The DFT code and BoltzTraP2 26.3.1", "known_error": "In our only tests with gaps over 1 eV in r²SCAN, on three oxides and TiCoSb, whose gaps reach 2.2 eV, it fell short of all 14 measured coefficients, typically by a third."}, "notes": ["BoltzTraP2 interpolated the bands from 128 k-points that symmetry leaves distinct, and misses further points near the edges by about 1 meV.", "Each mass is that of one parabolic band with as many electrons and the same conductivity or Seebeck coefficient.", "The values without an axis are for grains of all orientations side by side.", "While one sign of carrier conducts, the coefficient depends on how the relaxation time changes with energy, and not on its length. The second set of values has scattering in proportion to the density of states, which in doped crystals missed measurements by more, nearly always falling short, and sometimes had the wrong sign.", "The highest power factor is sought among the dopings of 10¹⁷ to 10²¹ per cm³ that give the coefficient the carriers' own sign, and leave the Fermi level within 0.5 eV of the gap.", "Doping only moves the Fermi level in the static crystal's bands, which is crude at 10²¹ per cm³. Phonon drag and polarons are left out, and whether the crystal can be so doped or so heated isn't calculated.", "The remaining notes are on the crystal's structure and ground state.", "The measured crystal that matches it was made under high pressure, and may be only metastable at normal pressure.", "In our tests on compounds of Rh, Ir, Pd, Pt or Au with oxygen or a halogen, the gap in r²SCAN was typically 30 to 50% narrower than HSE06's, which may itself be too wide.", "With spin–orbit coupling a gap in r²SCAN is usually too narrow, so it needn't be nearer the real one than the gap without."], "caution": "Some of these results are doubtful; see the notes after them.", "values": {"net_doping_per_cm3": [1e+18, 1e+19, 1e+20, 1e+21], "seebeck_coefficient_microvolt_per_K": {"300 K": [-614, -416, -223, -69], "600 K": [-696, -497, -301, -118], "900 K": [-738, -539, -342, -150]}, "seebeck_coefficient_with_scattering_by_density_of_states_microvolt_per_K": {"300 K": [-570, -373, -184, -40], "600 K": [-650, -452, -256, -75], "900 K": [-691, -493, -295, -104]}, "seebeck_coefficient_by_axis_microvolt_per_K": {"a": {"300 K": [-610, -412, -219, -63], "600 K": [-687, -489, -292, -109], "900 K": [-727, -529, -331, -138]}, "c": {"300 K": [-639, -441, -248, -87], "600 K": [-729, -531, -334, -149], "900 K": [-773, -575, -377, -183]}}, "conductivity_over_relaxation_time_1e18_per_ohm_m_s": {"300 K": [0.012, 0.12, 1.2, 11], "600 K": [0.011, 0.11, 1.1, 10], "900 K": [0.0097, 0.097, 0.96, 8.5]}, "conductivity_over_relaxation_time_by_axis_1e18_per_ohm_m_s": {"a": {"300 K": [0.015, 0.15, 1.5, 13], "600 K": [0.013, 0.13, 1.3, 11], "900 K": [0.011, 0.11, 1.1, 9.4]}, "c": {"300 K": [0.0056, 0.056, 0.58, 7.3], "600 K": [0.0066, 0.066, 0.67, 7.3], "900 K": [0.0067, 0.067, 0.67, 6.8]}}, "fermi_level_above_the_conduction_band_bottom_eV": {"300 K": [-0.12, -0.06, 0.01, 0.13], "600 K": [-0.3, -0.18, -0.05, 0.12], "900 K": [-0.5, -0.32, -0.13, 0.08]}, "conductivity_mass_in_electron_masses": {"300 K": [2.3, 2.4, 2.4, 2.5], "600 K": [2.5, 2.5, 2.5, 2.8], "900 K": [2.9, 2.9, 2.9, 3.3]}, "seebeck_mass_in_electron_masses": {"300 K": [2.6, 2.6, 2.5, 2.4], "600 K": [2.4, 2.4, 2.4, 2.2], "900 K": [2.2, 2.2, 2.2, 2.0]}, "highest_power_factor_over_relaxation_time_1e10_W_per_m_K2_s": {"300 K": 6.9, "600 K": 15, "900 K": 20}, "doping_at_that_power_factor_per_cm3": {"300 K": 3e+20, "600 K": 5e+20, "900 K": 7e+20}, "seebeck_coefficient_at_that_power_factor_microvolt_per_K": {"300 K": -144, "600 K": -164, "900 K": -178}, "gap_of_these_bands_eV": 3.18}, "structure": {"origin_choice": 2, "cell": {"a": 6.012, "c": 10.07}, "sites": [["Ca", "4a", 0, 0.25, 0.125], ["Au", "8d", 0, 0, 0.5], ["O", "16f", 0.1564, 0.0445, 0.3256]], "relaxed_in": "r²SCAN", "starting_structure": "a measured one from the Crystallography Open Database"}, "ground_state": {"method": "r²SCAN", "program": "dft", "energy_above_hull_meV_per_atom": 0, "magnetic_order": "none"}, "notes_on_the_results": {"notes": ["The bands are r²SCAN's, corrected by a fit to HSE06's own levels at 48 k-points. Near the edges the fit misses a point that is left out of it by about 13 meV, on average.", "The bands have a gap of 3.18 eV, against a gap of 1.89 eV in r²SCAN with spin–orbit coupling.", "Within 0.3 eV of their bottom, the conduction bands have minima at Γ (one valley). Near the valence band's top the fit misses one of HSE06's own levels by 40 meV."]}, "run_times": {"this_property": ["r²SCAN+SOC single point with band energies, 5 runs (14 atoms, 4×4×4 k-mesh): from 12 s (bands at 6 k-points) to 41 s (bands at 53 k-points) on 16 vCPUs (Intel Xeon), summing to 1.9 min.", "Gaussian-process model of a hybrid's correction to the bands, 4 runs: 1 s each on 4 vCPUs (AMD EPYC), summing to 4 s.", "HSE06+SOC single point with band energies, 4 runs (14 atoms, 3×3×3 k-mesh, light settings): from 2.1 min to 2.5 min (both of those: bands at 9 k-points) on 16 vCPUs (Intel Xeon), summing to 9.2 min.", "BoltzTraP2, band interpolation and Boltzmann transport (14 atoms, 14 bands, 128 irreducible k-points): 5 s on 4 vCPUs (AMD EPYC).", "BoltzTraP2, band interpolation and search for valleys (14 atoms, 14 bands, 128 irreducible k-points): 2 s on 4 vCPUs (AMD EPYC).", "Together these used 3.0 vCPU-hours."]}}